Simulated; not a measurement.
{"formula": "Tl2CrCl4", "space_group": "I4/mmm", "property": "relaxed structure and formation energy", "method": {"name": "r²SCAN+U+rVV10 (U = 1 eV on Cr)", "program": "our DFT code", "known_error": "On oxides and halides with a U in our tests, it missed measured formation enthalpies by 0.03 eV per atom and volumes by 2% on average. Its competing phases and elements may have used any of our builds. Put on one zero, their energies agreed within 0.13 meV per atom in nine of ten, but about one magnetic run in fifty ended in another state."}, "notes": ["A learned potential took the relaxation's first steps, and DFT finished it. No distortion of lower symmetry was looked for, except any that an order of spins or orbitals brings, so the crystal may be unstable against one.", "The values with spin–orbit coupling rest on a further run, with no atom moved and the spins started along c. All the others leave it out. In our tests on six compounds, our DFT code and VASP differed by 0.01 eV per atom on average in the coupling's effect on the formation energy.", "The hull is built from a list of measured and predicted phases of these elements, in the same method. Most of those were relaxed by a learned potential and then loosely by DFT, which in a few left the potential's cell as it was.", "The energies of the metals with a U, and of O₂, F₂ and Cl₂, each have a shift that is fitted to measured formation enthalpies.", "The states at the Fermi level are averaged over about 0.1 eV.", "A label such as Cl1 counts that element's sites, in the structure's order.", "The formation energy is relative to hcp Tl, Cr's fitted energy and Cl₂'s fitted energy.", "r²SCAN+U+rVV10 can choose the wrong magnetic order, or give one to a crystal that really has none."], "caution": "Some of these results are doubtful; see the notes after them.", "structure": {"cell": {"a": 4.963, "c": 15.475}, "sites": [["Tl", "4e", 0, 0, 0.3601], ["Cr", "2a", 0, 0, 0], ["Cl", "4c", 0, 0.5, 0], ["Cl", "4e", 0, 0, 0.1566]], "relaxed_in": "r²SCAN+U+rVV10 (U = 1 eV on Cr)", "before_relaxation": {"source": "a calculated one, made by putting other elements into a structure from the Materials Project or the Crystallography Open Database and relaxing it with the learned potential PET-OMat", "space_group": "I4/mmm", "cell": {"a": 5.038, "c": 15.868}, "sites": [["Tl", "4e", 0, 0, 0.3595], ["Cr", "2a", 0, 0, 0], ["Cl", "4c", 0, 0.5, 0], ["Cl", "4e", 0, 0, 0.1527]]}}, "values": {"formation_energy_eV_per_atom": -1.239, "energy_above_hull_meV_per_atom": 23, "band_gap_eV": 0.0, "states_at_fermi_level_per_eV_per_atom": 0.1, "unenhanced_sommerfeld_coefficient_mJ_per_K2_per_mol_of_atoms": 0.24, "density_g_per_cm3": 5.25, "volume_Å3_per_atom": 27.22, "magnetic_order": "ferromagnetic", "kind_of_order_is_decided_in_this_method": false, "net_moment_μB_per_formula_unit": 4.0, "formation_energy_with_spin_orbit_eV_per_atom": -1.185, "band_gap_with_spin_orbit_eV": 0.0, "states_at_fermi_level_with_spin_orbit_per_eV_per_atom": 0.1, "dimensions_of_bonding": 3, "is_polar": false, "nearest_neighbours_Å": {"Cr–Cl": 2.42, "Tl–Cl": 3.15}, "neighbours": {"Tl": "9 Cl (1 at 3.15, 4 at 3.29 and 4 at 3.52 Å)", "Cr": "6 Cl (2 at 2.42 and 4 at 2.48 Å) [CrCl₆ octahedron]", "Cl1": "2 Cr at 2.48 Å (180° apart) and 4 Tl at 3.29 Å", "Cl2": "1 Cr at 2.42 Å and 5 Tl (1 at 3.15 and 4 at 3.52 Å)"}, "lowest_mixture_of_other_formulas": [{"formula": "TlCrCl3", "space_group": "P2_1/c", "share_of_atoms": 0.714, "formation_energy_eV_per_atom": -1.304, "structure_is_from": "our own calculations"}, {"formula": "TlCl", "space_group": "Pm-3m", "share_of_atoms": 0.286, "formation_energy_eV_per_atom": -1.158, "structure_is_from": "the Materials Project"}], "energy_above_that_mixture_meV_per_atom": 23}, "notes_on_the_results": {"notes": ["Through its 9 Cl, Tl shares faces with 5 Tl and 4 Cr, edges with 4 Tl, and corners with 8 Tl and 1 Cr. Through its 6 Cl, Cr shares faces with 8 Tl, and corners with 2 Tl and 4 Cr (Cr–Cl–Cr 180°).", "Another structure of this formula, one from Alexandria in space group I4/mmm too but with its atoms arranged differently, lies 26 meV per atom above the crystal.", "The magnetic order is undecided, since the lowest states are too close to rank with confidence.", "The Cr ions lie on a symmetry axis and, by a rough count from the net moment, may have their d level partly filled, and no run started from a Jahn–Teller distortion that alternates from ion to ion. So r²SCAN+U+rVV10 could have missed a gap that needs such a distortion, or an order of the orbitals or charges.", "Occupations of the d shells' natural orbitals, out of 1 for each spin, with U = 1 eV on Cr: Cr, majority 0.99 × 3, 0.83, 0.46 and minority 0.15, 0.11, 0.05 × 2, 0.04.", "The electrons with a U may settle in several states, and this is the lowest that a search found in this cell.", "Its electrons could fill whole bands, but these overlap the next by at least 1.18 eV.", "The crystal comes out as a metal with its U, which suits insulators: a U favours moments, and an order of charges or orbitals that would open a gap can be missed."]}, "run_times": {"relaxation_and_ground_state": ["Our DFT code, r²SCAN+U+rVV10 single point, 8 runs (spin-polarised): from 12 s (7 atoms, 75 k-points) to 27 s (7 atoms, 256 k-points, light settings) on 4 vCPUs (Intel Xeon), summing to 2.3 min.", "Our DFT code, r²SCAN+U+rVV10 single point, 3 runs (64 k-points, spin-polarised, light settings): from 10 s (14 atoms) to 27 s (28 atoms) on 16 vCPUs (Intel Xeon), summing to 47 s.", "Our DFT code, r²SCAN+U+rVV10 search for the lowest filling of the orbitals, 2 runs (7 atoms, 16 k-points, spin-polarised, light settings): 12 s each on 4 vCPUs (Intel Xeon).", "Our DFT code, r²SCAN+U+rVV10 relaxation, 3 runs (spin-polarised): from 20 s (7 atoms, 243 k-points, 6 steps) to 30 s (7 atoms, 512 k-points, 6 steps) on 16 vCPUs (Intel Xeon), summing to 79 s.", "Our DFT code, r²SCAN+U+rVV10 single point with band energies, 3 runs (7 atoms, 512 k-points, spin-polarised): from 10 s (bands at 11 k-points) to 22 s (bands at 43 k-points) on 16 vCPUs (Intel Xeon), summing to 44 s.", "Our DFT code, r²SCAN+U+rVV10 single point with density of states (7 atoms, 147 k-points, 1,176-point k-mesh for the density of states, spin-polarised): 17 s on 16 vCPUs (Intel Xeon).", "Our DFT code, r²SCAN+U+rVV10+SOC single point with density of states (7 atoms, 147 k-points, 1,176-point k-mesh for the density of states): 33 s on 16 vCPUs (Intel Xeon).", "Together these used 69 vCPU-minutes."]}}